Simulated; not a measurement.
{"formula": "Na4PaO5", "space_group": "I4/m", "property": "Bader charges", "method": {"name": "r²SCAN, with Bader's analysis of the density", "program": "our DFT code", "known_error": "In our tests on over 100 crystals, our DFT code's and VASP's mean charges of an element differed by 0.01 e in the median, and by about 0.3 e at most, in perchlorates, where our DFT code's match a calculation with all the electrons."}, "notes": ["Sites are numbered by element in the order of the structure's list, and are given only where an element's atoms differ by 0.05 e or more.", "A Bader charge is not an oxidation state: in a salt it's usually smaller, and in an alloy it also counts how the atoms share the space.", "Our own script averages the atoms' charges, and gives any maximum of the density on a bond between two like atoms of a non-metal or metalloid to those atoms.", "Electrons between the atoms, as in an electride, count as an atom's unless the density has a maximum there.", "The values leave out spin–orbit coupling.", "The remaining notes are on the crystal's structure and ground state.", "Few compounds of Pa have been made, so a missing competing phase is likelier than usual.", "Without a U, r²SCAN can turn an insulating oxide or halide with moments into a metal.", "r²SCAN can give a metal moments that are too large, or that the real one lacks, and can choose the wrong order."], "caution": "The crystal's structure or ground state is in some doubt; see the notes after the results.", "structure": {"cell": {"a": 7.523, "c": 4.681}, "sites": [["Na", "8h", 0.1939, 0.4066, 0], ["Pa", "2a", 0, 0, 0], ["O", "2b", 0, 0, 0.5], ["O", "8h", 0.0829, 0.7349, 0]], "relaxed_in": "r²SCAN", "starting_structure": "a calculated one from the Alexandria database"}, "values": {"mean_charges_e": {"Na": 0.87, "Pa": 2.86, "O": -1.26}, "charges_of_unlike_sites_e": {"O1": -1.35, "O2": -1.24}, "mean_basin_volumes_Å3": {"Na": 8.1, "Pa": 15.7, "O": 16.9}}, "ground_state": {"method": "r²SCAN", "program": "our DFT code", "energy_above_hull_meV_per_atom": 40, "magnetic_order": "ferromagnetic"}, "notes_on_the_results": {"notes": ["The remaining notes are on the crystal's structure and ground state.", "Spin–orbit coupling takes the ground state's density of states at the Fermi level from 0.51 to 0.24 per eV per atom. So large a change may come from a sharp peak, and is then unreliable."]}, "run_times": {"this_property": ["Our DFT code, r²SCAN single point with Bader charges (10 atoms, 768 k-points, spin-polarised): 19 s on 16 vCPUs (Intel Xeon)."]}}